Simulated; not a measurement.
{"formula": "Cs2CuNbSe4", "space_group": "Fddd", "property": "relaxed structure and ground state", "method": {"name": "r²SCAN+D3", "program": "dft", "in_general": "The crystal is relaxed with density functional theory in a plane-wave PAW code, using r²SCAN+D3, with spin. That is r²SCAN, a meta-GGA functional, with the D3(BJ) correction for dispersion forces. DFT starts from a learned potential's guess (PET-MAD or PET-OMat) where that lies near the starting structure, and from the starting structure too where the guess goes far. A few collinear magnetic orders are tried wherever a moment survives, and the relaxation keeps the starting symmetry unless such an order lowers it. All this is at 0 K, for perfectly ordered crystals, without zero-point energy, spin–orbit coupling or a Hubbard U. D3 adds an attraction between pairs of atoms, whose strength goes by their elements and their numbers of neighbours. It is used with Becke–Johnson damping and without its three-body term. D4 has one, but its pair terms differ too, since they depend on charges and have other fitted numbers. In the binding between layers, chains or molecules, that difference outweighed the triples in about half of 38 crystals that we compared. For some elements the pairs' strength can change abruptly with the number of neighbours, which put steps of up to 75 meV per atom in the energies of their measured crystals as we scaled the cells. Such steps turned up with Cr, Mn, Fe, Co, Ni, Ge, Mo, Tc, Ru, Pd, In, Sn, W, Re, Tl and Pb, though seldom with some of them."}, "structure": {"origin_choice": 2, "cell": {"a": 5.777, "b": 14.504, "c": 25.303}, "sites": [["Cs", "16g", 0.125, 0.125, 0.4463], ["Cu", "8a", 0.125, 0.125, 0.125], ["Nb", "8b", 0.125, 0.125, 0.625], ["Se", "32h", 0.1217, 0.2798, 0.9293]], "relaxed_in": "r²SCAN+D3", "starting_structure": "a measured one from the Crystallography Open Database", "before_relaxation": {"space_group": "Fddd", "origin_choice": 2, "cell": {"a": 5.804, "b": 14.486, "c": 25.418}, "sites": [["Cs", "16g", 0.125, 0.125, 0.4469], ["Cu", "8a", 0.125, 0.125, 0.125], ["Nb", "8b", 0.125, 0.125, 0.625], ["Se", "32h", 0.1181, 0.2796, 0.9292]]}}, "values": {"volume_Å3_per_atom": 33.13, "density_g_per_cm3": 4.62, "formation_energy_eV_per_atom": -1.143, "band_gap_eV": 1.89, "least_direct_gap_eV": 2.25, "magnetic_order": "none"}, "measured": ["Measured at 293 K: a = 5.804 Å, b = 14.486 Å and c = 25.418 Å (Rumpf et al., European Journal of Solid State and Inorganic Chemistry 34, 1187, 1997; COD 4030903). The relaxed volume is 0.8% smaller. In the measured cell, the relaxed fractional coordinates put every atom within 0.03 Å of its measured place."], "notes_on_the_results": {"notes": ["Relaxed Cs₂CuNbSe₄: space group Fddd, 16 atoms in the primitive cell, 33.13 Å³ per atom, 4.62 g/cm³", "Neighbours: Cs has 8 Se at 3.67 to 3.89 Å. Cu has 4 Se at 2.44 Å and 2 Nb at 2.89 Å [CuSe₄ tetrahedron]. Nb has 4 Se at 2.41 Å and 2 Cu at 2.89 Å [NbSe₄ tetrahedron]. Se has 1 Nb at 2.41 Å, 1 Cu at 2.44 Å (Nb–Se–Cu 73°) and 4 Cs at 3.67 to 3.89 Å.", "Formation energy: −1.143 eV per atom, from bcc Cs (space group Im-3m), fcc Cu (space group Fm-3m), bcc Nb (space group Im-3m) and trigonal Se (space group P3_121).", "Magnetism: no moments survive from a start with parallel spins.", "Band gap (r²SCAN+D3): 1.89 eV, indirect, from a point near k = (0.52, 0.15, 0.95) to Γ. The least direct gap is 2.25 eV, at a point near k = (0.47, 0, 0). Here k is in the reciprocal axes of the conventional cell."]}, "run_times": {"this_calculation": ["r²SCAN+D3 single point, 2 runs (16 atoms): 20 s (20 k-points, spin-polarised) and 25 s (80 k-points) on 4 vCPUs (AMD EPYC).", "r²SCAN+D3 relaxation (16 atoms, 20 k-points, 5 steps): 28 s on 4 vCPUs (AMD EPYC).", "r²SCAN+D3 single point with band energies, 3 runs (16 atoms, 20 k-points): from 8 s (bands at 27 k-points) to 15 s (bands at 45 k-points) on 16 vCPUs (AMD EPYC), summing to 31 s.", "s-dftd3, D3 dispersion energies at several volumes (16 atoms): 1 s on 4 vCPUs (AMD EPYC).", "Together these used 13 vCPU-minutes."]}}